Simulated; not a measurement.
{"title": "HF splitting its H–F bond, from starts over ZrF₂ and O, on bare monoclinic ZrO₂(-111) (after 2 HF)", "sort": "a cation's further halogenation", "process": "chemical etching, by neutral molecules or atoms in a vacuum, with no ions, light or solvent", "equation": "*ZrF₂ + *O + HF(g) → *ZrF₂–F + *O–H", "notation": "A star marks an atom that is bound to the rest of the solid, a dot a dangling bond, and (g) one molecule or atom in the gas. A cation is written with every halogen that touches it, shared ones included, and without its other anions, so that isn't its valence.", "surface": "bare monoclinic ZrO₂(-111). The surface had already been through *Zr + *O + HF(g) → *Zr–F + *O–H. Then came *ZrF + *O + HF(g) → *ZrF–F + *O–H. Each earlier step gave the lowest such product that a search found, whatever its barrier.", "molecules": ["HF, hydrogen fluoride"], "series": [{"series": "A molecule parts over two of the surface's atoms (the etchant: HF; the proton's relay: none; the earlier steps: 2 × HF on one cation; the atoms to which its halves are drawn: a cation and O)", "what_changes": "the surface and its site", "here": "bare monoclinic ZrO₂(-111); Zr and O"}, {"series": "A molecule parts over two of the surface's atoms (the etchant: HF; the proton's relay: none; the surface: bare monoclinic ZrO₂(-111); the atoms to which its halves are drawn: Zr and O; the earlier steps' gas: HF)", "what_changes": "the number of earlier steps on that atom", "here": "2"}, {"series": "A molecule parts over two of the surface's atoms (the etchant: HX; the proton's relay: none; the surface: bare monoclinic ZrO₂(-111); the earlier steps: 2 × HX on one Zr; the atoms to which its halves are drawn: Zr and O)", "what_changes": "the halogen X", "here": "F"}], "method": {"slab": "The slab was cut from the bulk crystal, with 3 trilayers, of which the lowest is held. Its back is bare and relaxed. For this record DFT relaxed all but the 36 held atoms of the slab's 112 (Zr₃₆H₂O₇₂F₂), in a periodic cell of 11.97 by 12.18 Å at 114° (1.33 nm²) that is 25 Å high.", "dft": "Plane-wave PAW DFT, with a cutoff of 570 eV (around which the plane waves fade out), the Γ point alone, Gaussian smearing of 0.01 eV and a dipole correction. Each gas is one molecule in a box, at the same cutoff. Structures were converged on r²SCAN+rVV10's own forces, to 0.03 eV/Å unless a doubt says otherwise, by our optimiser, in which a learned potential only chooses the next point. Each energy is then a single point with a search for lower electronic states, magnetic ones included. The values in HSE06-D3(BJ), rev-vdW-DF2, RPBE and ωB97M-V are such single points on r²SCAN+rVV10's structures, and not those methods' own minima or saddles. RPBE has no dispersion term, so can put a state that dispersion binds, as it does a large adsorbed molecule, far too high.", "search": "Paths were searched with the potential PET-MAD (PET-MAD-S 1.6, learned from r²SCAN without spin), with D3(BJ) added. From 5 choices of reacting atoms it relaxed 138 poses with the bonds half made, tried to climb from 22 of them to saddles, and drove the bonds from 26 other starts, and found 4 paths, repeats included. One of the lowest paths was then tried in DFT. Each saddle has a negative curvature in DFT, and was followed down on both sides. A lower path, or another reaction altogether, may exist. Any barrier between the gas and the path's start wasn't searched for in DFT. Beside those counts, a second search from 33 new starts, with another learned potential, offered DFT no further path.", "zero_point_terms": "They are harmonic, from the vibrations of 6 atoms at and around the reacting bonds, with all the others held.", "warnings": "The optimiser's points go through the program's interface for dynamics, which can warn of a trajectory's energy whenever the search jumps to an unrelated structure. A real change of electronic state at a given structure shows against its single point, and is then listed as a doubt."}, "known_errors": ["This sort of step hasn't been checked against measurements. Where 17 saddles from the same search were set against experiments, mostly for small molecules on silicon and metals, r²SCAN+rVV10's energy from the gas was off by 0.38 eV on average (70% of their mean size), and too low in 16.", "In a random 44 steps with a whole barrier, a harder search from another seed moved that by a mean 0.04 eV (3%), and lowered no highest saddle by over 0.05 eV, but in two it found only a barrier 0.3 or 0.5 eV (5 or 48%) higher. Of eight with a partial or stray path, it lowered one by 1.05 eV (75% of those barriers' mean). Of 11 with no barrier, it gave a saddle in one. ", "Energies are electronic ones, extrapolated to no smearing, with no zero-point, thermal or entropy terms and no spin–orbit coupling. They hold for this slab and coverage, and the slab's size wasn't varied for this case.", "A surface that earlier steps prepared may not be in its lowest form. "], "reacting_bonds": {"mechanism_searched": "The molecule's F goes to Zr. Its H is drawn towards O, but may end elsewhere.", "site_and_mechanism": "over two bonded atoms", "bonds_to_form": ["Zr88–F113"], "bonds_to_break": ["F113–H114"], "pairs_that_the_search_drew_together": ["O96–H114"], "bonds_free_to_break_or_stay": ["Zr88–O96"]}, "outcome": "No stable product was found. The atoms had to be dragged into the product's bonding, and fell out of it when they were let go. Any saddle among the states only leads to an intermediate on the way.", "values": [{"quantity": "barrier", "definition": "The step has no stable product, and so no barrier.", "eV": null}, {"quantity": "adsorption energy", "definition": "The energy of the path's start less that of the reactants apart. It's negative where the gas binds, before it reacts. Only places near the reacting sites were searched.", "eV": {"r²SCAN+rVV10": -1.0, "HSE06-D3(BJ)": -0.89, "rev-vdW-DF2": -0.86, "RPBE": -0.45, "ωB97M-V": -0.95}, "agreement": "The slab's 4 methods with dispersion agree on the sign, and span 0.14 eV, or 14% of r²SCAN+rVV10's value. RPBE, without dispersion, has the same sign as r²SCAN+rVV10.", "zero_point_term_to_add_eV": {"r²SCAN+rVV10": 0.07}}], "notes": ["No rate is given, since the barrier or the vibrations that were calculated don't support one."], "states": {"about": "All of these are r²SCAN+rVV10's, unless a key names another method. An atom's number is its place in the cell, and a bonded neighbour is any atom within about 1.3 times the sum of the covalent radii, which at a saddle can be a mere contact. Energies count from the surface before the step, with any arriving gas far away. An imaginary wavenumber is from DFT's curvature along a direction that the optimiser's model gave, so its size is a lower limit. Stiff vibrations are the harmonic ones above 1300 cm⁻¹, of the atoms around the reacting bonds alone. A slab's gap and edges are those of the whole thin slab at its k-points, surface states and underside included, so they aren't the material's own. Where a molecule has no bound empty level, its LUMO is a state of its box. The dipole is the whole cell's, and is positive where its positive end is on top.", "in_order": [{"state": "the surface before the step", "is": "a minimum", "lengths_Å": {"Zr88–O96": 2.09}, "bonded_neighbours_Å": {"Zr88": "F109 2.02, F111 2.26, O96 2.09, O86 2.12, O77 2.20, O79 2.22, O101 2.40, O67 2.42", "O96": "Zr99 2.05, Zr88 2.09, Zr93 2.14"}, "bader_charges_e": {"Zr88": 2.74, "O96": -1.3}, "gap_eV": {"r²SCAN+rVV10": 4.14, "HSE06-D3(BJ)": 5.23}, "band_edges_from_the_vacuum_eV": {"r²SCAN+rVV10": {"highest_filled": -6.95, "lowest_empty": -2.8}, "HSE06-D3(BJ)": {"highest_filled": -7.65, "lowest_empty": -2.41}}, "dipole_e_Å": -0.05}, {"state": "the arriving gas", "is": "a molecule of HF", "lengths_Å": {"F113–H114": 0.92}, "stiff_vibrations_per_cm": [4095], "bonded_neighbours_Å": {"F113": "H114 0.92", "H114": "F113 0.92"}, "bader_charges_e": {"F113": -0.72, "H114": 0.72}, "homo_lumo_gap_eV": {"r²SCAN+rVV10": 9.73, "HSE06-D3(BJ)": 10.74}}, {"state": "the path's start", "is": "a minimum", "energy_eV": -1.0, "lengths_Å": {"Zr88–F113": 3.42, "F113–H114": 1.02, "O96–H114": 2.53, "Zr88–O96": 2.12}, "stiff_vibrations_per_cm": [2303], "bonded_neighbours_Å": {"Zr88": "O86 2.09, O96 2.12, O77 2.16, O79 2.20, O101 2.34, O67 2.35, F109 2.13, F111 2.32", "O96": "Zr99 2.04, Zr88 2.12, Zr93 2.16", "F113": "H114 1.02, Zr93 2.28", "H114": "F113 1.02"}, "bader_charges_e": {"Zr88": 2.73, "O96": -1.29, "F113": -0.78, "H114": 0.75, "sum over the atoms from the gas": -0.03}, "gap_eV": {"r²SCAN+rVV10": 4.15, "HSE06-D3(BJ)": 5.24}, "dipole_e_Å": -0.04, "other_bonds_since_the_reactants": "Zr93–F113 formed"}, {"state": "the saddle", "is": "a saddle", "energy_eV": -0.56, "lengths_Å": {"Zr88–F113": 3.38, "F113–H114": 1.08, "O96–H114": 1.34, "Zr88–O96": 2.12}, "angles_deg": {"H114–F113–Zr88": 40, "O96–Zr88–F113": 43}, "imaginary_wavenumber_per_cm": 316, "stiff_vibrations_per_cm": [1812], "bonded_neighbours_Å": {"Zr88": "F109 2.05, F111 2.18, O96 2.12, O86 2.15, O77 2.19, O79 2.20, O67 2.38, O101 2.38", "O96": "Zr88 2.12, Zr99 2.13, Zr93 2.25", "F113": "H114 1.08, Zr93 2.24", "H114": "F113 1.08"}, "bader_charges_e": {"Zr88": 2.74, "O96": -1.32, "F113": -0.75, "H114": 0.67, "sum over the atoms from the gas": -0.07}, "gap_eV": {"r²SCAN+rVV10": 4.15, "HSE06-D3(BJ)": 5.23}, "dipole_e_Å": -0.2, "other_bonds_since_the_reactants": "Zr93–F113 formed"}, {"state": "intermediate 1", "is": "a minimum", "energy_eV": -0.97, "lengths_Å": {"Zr88–F113": 3.75, "F113–H114": 2.09, "O96–H114": 0.98, "Zr88–O96": 2.2}, "other_bonds_since_the_reactants": "Zr93–F113 formed"}, {"state": "the path's end", "is": "no minimum, but the point to which the atoms were dragged", "energy_eV": -0.35, "lengths_Å": {"Zr88–F113": 2.68, "F113–H114": 2.01, "O96–H114": 0.98, "Zr88–O96": 2.16}, "other_bonds_since_the_reactants": "Zr93–F113 formed"}]}, "structures": {"about": "Positions in Å of the reacting groups and the atoms that hold them, with the vacuum along +z. The minima and saddles are r²SCAN+rVV10's. The slab is periodic in its plane, so two bonded atoms may be printed a cell apart.", "the path's start": "Zr88 2.02 5.80 13.62; Zr93 -1.17 6.97 13.70; O96 0.01 5.16 13.54; Zr99 -1.29 3.60 13.79; F113 -0.43 6.71 15.84; H114 0.40 6.12 15.85", "the saddle": "Zr88 2.06 5.81 13.66; Zr93 -1.20 7.08 13.69; O96 0.04 5.23 13.96; Zr99 -1.30 3.58 13.82; F113 -0.46 6.62 15.75; H114 -0.11 5.79 15.16"}, "run_times": ["search for the lowest product with the learned potential PET-MAD and D3(BJ), 3 runs (110 to 114 atoms): 352 to 843 s each on 16 vCPUs (AMD EPYC, Intel Xeon).", "r²SCAN+rVV10 relaxation, with the learned potential PET-MAD choosing the steps, 10 runs (108 to 114 atoms): 39 to 242 s each on 16 vCPUs (AMD EPYC, Intel Xeon).", "r²SCAN+rVV10 single point, with a search for lower electronic states, 14 runs (108 to 114 atoms): 73 to 336 s each on 16 vCPUs (AMD EPYC, Intel Xeon).", "r²SCAN+rVV10 relaxation of a molecule in the DFT code, with the learned potential PET-MAD choosing the steps (2 atoms): 11 s on 8 vCPUs (AMD EPYC).", "r²SCAN+rVV10 single point of a molecule in the DFT code, with a search for lower electronic states (2 atoms): 17 s on 8 vCPUs (AMD EPYC).", "relaxations with the learned potential PET-MAD and D3(BJ) (112 atoms): 314 s on 8 vCPUs (AMD EPYC).", "search for the step's paths with the learned potential PET-MAD and D3(BJ) (114 atoms): 4,893 s on 16 vCPUs (Intel Xeon).", "starts for a second search with the learned potential PET-MAD and D3(BJ) (114 atoms): 330 s on 8 vCPUs (AMD EPYC).", "searches for saddles and their ends with a learned potential, and not DFT (114 atoms): 88 s on one shared H100.", "r²SCAN+rVV10 search for saddles and their ends in the DFT code, with the learned potential PET-MAD choosing the steps (114 atoms): 539 s on 16 vCPUs (AMD EPYC).", "rev-vdW-DF2 single point of a molecule in the DFT code, with a search for lower electronic states (2 atoms): 9 s on 8 vCPUs (AMD EPYC).", "RPBE single point of a molecule in the DFT code, with a search for lower electronic states (2 atoms): 6 s on 8 vCPUs (AMD EPYC).", "HSE06-D3(BJ) single point of a molecule in the DFT code, with a search for lower electronic states (2 atoms): 12 s on 8 vCPUs (AMD EPYC).", "ωB97M-V single point of a molecule in the DFT code, with a search for lower electronic states (2 atoms): 30 s on 8 vCPUs (AMD EPYC).", "rev-vdW-DF2 single point, with a search for lower electronic states (112 atoms): 65 s on 16 vCPUs (AMD EPYC).", "RPBE single point, with a search for lower electronic states (112 atoms): 70 s on 16 vCPUs (Intel Xeon).", "HSE06-D3(BJ) single point, with a search for lower electronic states (112 atoms): 16 s on one H200.", "ωB97M-V single point, with a search for lower electronic states (112 atoms): 40 s on one H200.", "rev-vdW-DF2 single points on 2 structures in the DFT code, with a search for lower electronic states (114 atoms): 81 s on 16 vCPUs (AMD EPYC).", "RPBE single points on 2 structures in the DFT code, with a search for lower electronic states (114 atoms): 58 s on 16 vCPUs (AMD EPYC).", "HSE06-D3(BJ) single points on 2 structures in the DFT code, with a search for lower electronic states (114 atoms): 31 s on one H200.", "ωB97M-V single points on 2 structures in the DFT code, with a search for lower electronic states (114 atoms): 87 s on one H200.", "r²SCAN+rVV10 force constants by finite differences in the DFT code (2 atoms): 25 s on 8 vCPUs (AMD EPYC).", "r²SCAN+rVV10 force constants by finite differences in the DFT code, 3 runs (112 to 114 atoms): 254 to 532 s each on 16 vCPUs (Intel Xeon)."]}